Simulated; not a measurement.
{"formula": "C22H23ClN2O3", "space_group": "P1", "property": "spin–orbit splittings at the band edges", "method": {"name": "r²SCAN with spin–orbit coupling", "program": "dft", "known_error": "In our tests on 11 semiconductors with no atom heavier than tellurium, r²SCAN's split-off energies were typically 5% under the measured ones (in Carrier and Wei, arXiv:cond-mat/0403409), while its gaps are usually too narrow, and its spin splittings have had only one test against measurement (Sakano et al., arXiv:1205.3005)."}, "notes": ["The bands, and so the gap, were made self-consistent with spin–orbit coupling, with no atom moved.", "Coordinates of k are in the reciprocal axes of the conventional cell.", "The remaining notes are on the crystal's structure and ground state.", "In a crystal of molecules, the gap in r²SCAN+rVV10 was typically 35 to 45% narrower than by G₀W₀ in our tests."], "values": {"r²SCAN_gap_without_the_coupling_eV": 3.13, "r²SCAN_gap_with_the_coupling_eV": 3.13, "valence_top_at": "zone-boundary point k = (0, 0.5, −0.5)", "conduction_bottom_at": "zone-boundary point k = (0.5, 0, 0)", "valence_spin_splitting_meV": 0, "valence_spin_splitting_coefficient_α_eV_Å": "under 0.05", "conduction_spin_splitting_meV": 0, "conduction_spin_splitting_coefficient_α_eV_Å": "under 0.05"}, "structure": {"cell": {"a": 6.562, "b": 7.832, "c": 9.121, "alpha": 95.09, "beta": 106.12, "gamma": 93.61}, "sites": [["C", "1a", 0, 0, 0], ["C", "1a", 0.0177, 0.5258, 0.1337], ["C", "1a", 0.1408, 0.2016, 0.2925], ["C", "1a", 0.2012, 0.2691, 0.1536], ["C", "1a", 0.2078, 0.0992, 0.0465], ["C", "1a", 0.2308, 0.9192, 0.4048], ["C", "1a", 0.2588, 0.6804, 0.8206], ["C", "1a", 0.2912, 0.3387, 0.5337], ["C", "1a", 0.3174, 0.0951, 0.3751], ["C", "1a", 0.3488, 0.4597, 0.6627], ["C", "1a", 0.3879, 0.9903, 0.1283], ["C", "1a", 0.4243, 0.3553, 0.2036], ["C", "1a", 0.4187, 0.2096, 0.5196], ["C", "1a", 0.4071, 0.8118, 0.4807], ["C", "1a", 0.4924, 0.0789, 0.292], ["C", "1a", 0.5542, 0.4557, 0.762], ["C", "1a", 0.5727, 0.2582, 0.2741], ["C", "1a", 0.6259, 0.2088, 0.6094], ["C", "1a", 0.664, 0.9819, 0.3945], ["C", "1a", 0.6931, 0.3375, 0.7333], ["C", "1a", 0.7322, 0.6964, 0.4713], ["C", "1a", 0.7676, 0.0883, 0.5551], ["H", "1a", -0.0155, 0.129, 0.2498], ["H", "1a", 0.1211, 0.7523, 0.8167], ["H", "1a", 0.1691, 0.5914, 0.2058], ["H", "1a", 0.1277, 0.9391, 0.4794], ["H", "1a", 0.1316, 0.8504, 0.2961], ["H", "1a", 0.2865, 0.6026, 0.9173], ["H", "1a", 0.3232, 0.8595, 0.1316], ["H", "1a", 0.3995, 0.7695, 0.8337], ["H", "1a", 0.3409, 0.6799, 0.4772], ["H", "1a", 0.4564, 0.4861, 0.1805], ["H", "1a", 0.474, 0.861, 0.6034], ["H", "1a", 0.5043, 0.9828, 0.0634], ["H", "1a", 0.6092, 0.5511, 0.8612], ["H", "1a", 0.6565, 0.5672, 0.4662], ["H", "1a", 0.7405, 0.303, 0.3178], ["H", "1a", 0.7894, 0.9634, 0.3383], ["H", "1a", 0.8258, -0.0013, 0.6395], ["H", "1a", 0.8541, 0.3467, 0.8088], ["H", "1a", 0.8526, 0.6897, 0.4095], ["H", "1a", 0.8139, 0.7385, 0.5932], ["H", "1a", 0.9102, 0.1657, 0.5507], ["H", "1a", 0.9082, 0.5136, 0.204], ["H", "1a", 0.9511, 0.6013, 0.0399], ["O", "1a", 0.0467, 0.3622, 0.0648], ["O", "1a", 0.1193, 0.338, 0.4059], ["O", "1a", 0.2058, 0.5724, 0.6793], ["N", "1a", 0.5719, 0.808, 0.4017], ["N", "1a", 0.8381, 0.9176, 0.9664], ["Cl", "1a", 0.2531, 0.1617, 0.8711]], "relaxed_in": "r²SCAN+rVV10", "starting_structure": "a measured one from the Crystallography Open Database"}, "ground_state": {"method": "r²SCAN+rVV10", "program": "dft", "energy_above_hull_meV_per_atom": 267, "magnetic_order": "none"}, "notes_on_the_results": {"notes": ["Without the coupling, neither edge is a threefold level that lies clear of the other bands, so no split-off energy is given.", "Spins at the valence edge: the band's two branches lie within 1 meV of each other. Near the zone-boundary point k = (0, 0.5, −0.5) they have no splitting that is linear in k, or one with a coefficient under 0.05 eV Å.", "Spins at the conduction edge: the band's two branches lie within 1 meV of each other. Near the zone-boundary point k = (0.5, 0, 0) they have no splitting that is linear in k, or one with a coefficient under 0.05 eV Å.", "The remaining notes are on the crystal's structure and ground state.", "Its volume ends 7% smaller than in the measured structure from which it began. The calculation leaves out thermal and zero-point expansion."]}, "run_times": {"this_property": ["r²SCAN single point, 2 runs (51 atoms): 8 s (24 k-points) and 25 s (96 k-points) on 16 vCPUs (AMD EPYC).", "r²SCAN single point with band energies, 2 runs (51 atoms, 24 k-points): 26 s (bands at 66 k-points) and 41 s (bands at 105 k-points) on 16 vCPUs (AMD EPYC).", "r²SCAN+SOC single point with band energies (51 atoms, 24 k-points, with a search for the band edges over many further k-points): 92 s on 16 vCPUs (AMD EPYC).", "Together these used 51 vCPU-minutes."]}}